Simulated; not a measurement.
{"formula": "Mg4CuZn2", "space_group": "R-3m", "property": "optical response and colour of a metal", "method": {"name": "r²SCAN", "program": "dft", "known_error": "In our tests on 21 metals, its reflectance near 633 nm missed the measured one by 4 percentage points in the median, but by 19 to 28 in copper, TiN and AuAl₂, and in an earlier test by 38 in VN."}, "notes": ["The spectrum is that of independent particles, without local fields or spin–orbit coupling. The free electrons' damping isn't calculated, but taken as 0.1 eV. The transitions between bands are smeared by 0.1 eV, and their lifetimes, which would smooth peaks and dips, are left out.", "A reflectance is a flat surface's at normal incidence, and the colour is that of its mirror reflection in daylight. They and ε are means over polarisations. The film is free-standing and has that mean ε, and the sunlight is AM1.5G. The sphere is far smaller than the wavelength, and a value for a range is a mean over photon energy. The dip is the lowest clear local minimum from 390 to 750 nm, and its place is only rough.", "The lowest plasmon is taken as the first energy at which ε₁ rises through zero with an ε₂ under 2, or under 5 if that zero is sharp. The strongest peak of energy loss can lie far higher. Over 8 eV ε₁ often grazes zero, so the plasmon can be many eV wide, and another zero could have counted. Its energy hasn't been tested against measurement."], "structure": {"cell": {"a": 4.511, "c": 21.965}, "sites": [["Mg", "6c", 0, 0, 0.1262], ["Mg", "6c", 0, 0, 0.3762], ["Cu", "3a", 0, 0, 0], ["Zn", "6c", 0, 0, 0.2528]], "relaxed_in": "r²SCAN", "starting_structure": "a calculated one from the Alexandria database"}, "values": {"unscreened_plasma_energy_of_free_electrons_eV": 6.98, "least_unscreened_plasma_energy_over_polarisations_eV": 6.49, "polarisation_of_plasmon_and_onset": "none, as they are those of the mean ε", "lowest_plasmon_eV": 11.6, "interband_onset_eV": null, "reflectance_percent": {"450 nm": 77, "550 nm": 79, "633 nm": 73, "650 nm": 71}, "permittivity_at_633_nm": {"ε1": -18, "ε2": 30}, "dip_in_reflectance": {"wavelength_nm": 700, "reflectance_percent": 65}, "interband_ε2": {"0.5 eV": 83, "0.75 eV": 49, "1 eV": 20, "1.25 eV": 19, "1.5 eV": 27, "2 eV": 28, "3 eV": 7.2, "5 eV": 2.0}, "plasmonic_quality_−ε1/ε2_at_633_nm": 0.59, "colour_CIELAB": {"L*": 91, "a*": -3, "b*": 0, "C*": 3}, "sunlight_absorbed_by_an_opaque_piece_percent": 23, "daylight_through_a_10_nm_film_percent": 16, "width_of_hyperbolic_range_eV": 0.0, "absorption_of_a_small_sphere_in_water_um2_per_um3": {"400 to 700 nm": 11, "700 to 1350 nm": 4.0}, "mean_interband_ε2_from_800_to_2500_nm": 36}, "ground_state": {"method": "r²SCAN", "program": "dft", "energy_above_hull_meV_per_atom": 99, "magnetic_order": "none"}, "notes_on_the_results": {"notes": ["The free electrons' plasma energy is 6.98 eV (7.2 across c and 6.5 along c). With the transitions between bands, the lowest plasmon lies at 11.60 eV, where the mean ε₁ rises through zero and ε₂, with the free electrons' part, is 0.36.", "Up to 8 eV, the mean ε₂ of the transitions between bands has local peaks of 82 at 0.5 eV and 31 at 1.9 eV. It is already over 1 at 0.3 eV, the lowest energy that is looked at, so no onset is given. A clear window, in which it stays under 1 just above the plasmon, is looked for only where the plasmon lies under 5 eV.", "At 633 nm, depending on the polarisation, it reflects 70% across c and 78% along c, a contrast of 8 points.", "Between 0.5 and 5 eV, a small sphere of it in water absorbs with its most prominent peak at 1.72 eV, where its cross-section for each volume is 6.7 μm² per μm³ and ε is −5.3 + 23i for the polarisation that absorbs most. By 5 eV that cross-section has risen further, to 199. The sphere's plasmon needs ε₁ near −3.5 and a small ε₂."]}, "run_times": {"this_property": ["r²SCAN single point with independent-particle optics (7 atoms, 500 k-points, 82 bands, k·p interpolation between the k-points): 92 s on 4 vCPUs (Intel Xeon)."]}}